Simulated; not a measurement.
{"formula": "KLi6IrO6", "space_group": "R-3m", "property": "effective masses", "method": {"name": "r²SCAN without spin–orbit coupling or phonons, as the bare bands' conductivity masses, averaged over each edge's carriers at 300 K", "program": "The DFT code and BoltzTraP2 26.3.1", "known_error": "We have no test on magnets or on bands as narrow as its electrons' and holes', whose masses depend strongly on the functional, and whose real carriers often hop as small polarons."}, "notes": ["A carrier's mass is the harmonic mean over directions.", "The distance to the next band is the least at one k-point, among the states within 0.1 eV of the edge.", "The masses are averaged over magnetic domains.", "Spin–orbit coupling on its heavy atoms can change the masses markedly.", "The moments are held in their order, which a real crystal may have lost at 300 K. Another order, even of nearly the same energy, can halve or double a heavy mass.", "The remaining notes are on the crystal's structure and ground state.", "The ground state's two gaps alone don't show whether spin–orbit coupling has inverted the bands.", "The magnetic orders were compared without spin–orbit coupling, which is strong on Ir, and can change which is lowest.", "r²SCAN can choose the wrong magnetic order, or give one to a crystal that really has none."], "caution": "Some of these results are doubtful; see the notes after them.", "structure": {"cell": {"a": 8.161, "c": 7.107}, "sites": [["K", "3a", 0, 0, 0], ["Li", "18g", 0.3393, 0, 0.5], ["Ir", "3b", 0, 0, 0.5], ["O", "18h", 0.1177, 0.8823, 0.6565]], "relaxed_in": "r²SCAN", "starting_structure": "a calculated one from the Materials Project"}, "values": {"electron_mass_mₑ": 18, "electron_masses_by_direction_mₑ": {"in the ab plane": 16, "along c": 21}, "electron_density_of_states_mass_mₑ": 16, "effective_density_of_conduction_states_at_300_K_per_cm3": 1.7e+21, "distance_to_the_next_conduction_band_of_its_spin_eV": 0.0, "hole_mass_mₑ": 11, "hole_masses_by_direction_mₑ": {"in the ab plane": 12, "along c": 9.6}, "hole_density_of_states_mass_mₑ": 10, "effective_density_of_valence_states_at_300_K_per_cm3": 8.1e+20, "distance_to_the_next_valence_band_of_its_spin_eV": 0.34}, "ground_state": {"method": "r²SCAN", "program": "dft", "energy_above_hull_meV_per_atom": 0, "magnetic_order": "antiferromagnetic"}, "notes_on_the_results": {"notes": ["The gap of these bands, 0.40 eV, is well under HSE06's, 1.71, but HSE06 can overstate the gaps of such compounds, so either may be the nearer.", "The real crystal may be a metal, without these band edges.", "The magnetic cell is twice as large as the crystal's primitive cell. That folds the bands, so the next band can be the same one, brought from another wavevector.", "The remaining notes are on the crystal's structure and ground state.", "A distortion to a lower symmetry strains the crystal by up to 1.4% and shifts atoms by up to 0.03 Å, which is averaged out in the structure that is given.", "Without a U, the gap in r²SCAN of a compound with moments on an open d shell can be several times too narrow.", "By the formula's charges, its Ir has four 5d electrons, and in an octahedron spin–orbit coupling usually leaves such an ion with no moment (J = 0). So the real crystal may well have no moments on Ir, and no order of them. In our tests K₂OsBr₆ and Ba₂YIrO₆ kept their moments even with the coupling, though both are really non-magnetic (Warzanowski et al., doi:10.1103/PhysRevB.108.125120, 2023; and Hammerath et al., arXiv:1707.06027, 2017)."]}, "run_times": {"this_property": ["r²SCAN single point with band energies, 5 runs (28 atoms, 144 k-points, spin-polarised): from 14 s (bands at 9 k-points) to 46 s (bands at 320 k-points) on 16 vCPUs (AMD EPYC), summing to 2.8 min.", "BoltzTraP2, band interpolation and Boltzmann transport (28 atoms, 8 bands, 318 irreducible k-points): 7 s on 4 vCPUs (AMD EPYC).", "Together these used 45 vCPU-minutes."]}}